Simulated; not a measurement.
{"formula": "Cu3Si", "space_group": "I4/mmm", "property": "surface energy and work function", "of": {"face": "(0 0 1)", "terminations": ["2 Cu, with CuSi at 1.79 Å beneath it as cut", "CuSi, with 2 Cu at 1.79 Å beneath it as cut"]}, "method": {"name": "r²SCAN on a slab", "program": "dft", "known_error": "In our r²SCAN tests, work functions were 0.2 eV too low on average and up to 0.7 (37 faces of 16 crystals), and five elements' mean surface energies within 21% of measurement; compounds' are untested."}, "notes": ["The surface stress is rough: in our test on one face of a metal, it went from 0.8 to 1.9 N/m with the mesh and the thickness.", "The cut breaks 30.9 Cu–Cu (2.56 Å) and 30.9 Cu–Si (2.52 Å) bonds per nm², for the two new faces together.", "The slab's two sides differ, so its energy and stress are their means, and any pair of numbers is in the order of the terminations.", "The slab is bare and stoichiometric. A learned potential (PET-OMat) chose its cut and starting positions, from which r²SCAN relaxed it, with its middle held. A reconstruction may have been missed, and no other thickness was tried."], "caution": "The crystal's structure or ground state is in some doubt; see the notes after the results.", "structure": {"cell": {"a": 3.599, "c": 14.343}, "sites": [["Cu", "4c", 0, 0.5, 0], ["Cu", "4d", 0, 0.5, 0.25], ["Cu", "4e", 0, 0, 0.1235], ["Si", "4e", 0, 0, 0.3733]], "relaxed_in": "r²SCAN", "starting_structure": "a calculated one from the Alexandria database", "slab": {"atoms": 16, "thickness_A": 14.3, "surface_cell": {"a": 3.6, "b": 3.6, "gamma": 90.0}}}, "values": {"mean_surface_energy_J_per_m2": 1.65, "work_function_eV": [4.58, 4.85], "mean_tensile_surface_stress_averaged_over_directions_N_per_m": 1.1, "outer_atoms_move_out_from_slab_middle_A": [{"Cu": -0.12}, {"Cu": 0.02, "Si": -0.05}]}, "ground_state": {"method": "r²SCAN", "program": "dft", "energy_above_hull_meV_per_atom": 36, "magnetic_order": "none"}, "notes_on_the_results": {"notes": ["Another cut of this face gives 1.63 J/m², as the mean of its two sides.", "The remaining notes are on the crystal's structure and ground state.", "Another structure of this formula, one built by analogy in space group Pmmn, lies 24 meV per atom below the crystal."]}, "run_times": {"this_property": ["The learned potential PET-OMat, first guess at the structure, which DFT may not use (8 atoms): 12 s on 4 vCPUs (AMD EPYC).", "The learned potential PET-OMat, screening and relaxations of candidate slabs, 3 runs (at most 112 atoms): from 30 s (1 face) to 5.1 min (14 faces) on 16 vCPUs (AMD EPYC), summing to 6.9 min.", "r²SCAN relaxation in a fixed cell, 6 runs (cell with vacuum): from 13 s (16 atoms, 121 k-points, 4 steps) to 96 s (48 atoms, 30 k-points, 5 steps) on 16 vCPUs (AMD EPYC), summing to 4.9 min.", "r²SCAN single point, 6 runs: from 43 s (8 atoms, 2,112 k-points) to 2.1 min (48 atoms, 64 k-points, cell with vacuum) on 16 vCPUs (AMD EPYC), summing to 7.8 min.", "r²SCAN single point, 4 runs: from 53 s (16 atoms, 256 k-points, cell with vacuum) to 1.9 min (8 atoms, 2,432 k-points) on 4 vCPUs (AMD EPYC), summing to 5.0 min.", "Together these used 5.6 vCPU-hours.", "These runs were for 6 cuts of its faces together."]}}